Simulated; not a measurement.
{"material": "amorphous SiO₂/largely crystalline HfO₂ with an oxide layer of 75% Ga and 25% Pr", "family": "dipole layers between amorphous silica and largely crystalline hafnia", "design": {"dopant": "Ga", "codopant": "Pr", "share": 25}, "added_cations_1e14_per_cm2": {"Ga": 5.44, "Pr": 1.81}, "method": "Learned potentials made this structure. NEP89 quenched the two films, and PET-MAD relaxed them, and then, with every mass set to 25 u, melted the middle of the stack at 5000 K, held it at 3200 K for 4.5 ps, cooled it to 1400 K in 9 ps and then to 100 K, and relaxed it. r²SCAN in our DFT code at 500 eV (PAW, Γ point, dipole correction) then relaxed it for up to 12 steps, towards 0.12 eV/Å. Atoms tagged 0 stayed where the potentials put them, and those tagged 2 moved as one body. The undoped stacks' and crystalline oxides' values were calculated beforehand in our DFT code, with the same PAW files. A threshold shift is the vacuum step of a blank, which is the same stack with a layer of HfO₂, less this stack's. The learned potential is poor for open 4f shells, so it melted La in place of Pr, and only the DFT relaxation tells the two apart. There Pr is trivalent, with its 4f electrons held in the core, so their levels are left out of the gap.", "check_against_measurements": "This method missed its check: for six elements, differences between mean shifts were 0.32 V off, where 0.25 was allowed and predicting no change gives 0.44. That supports a large change's direction, and not its size. The other quantities are unchecked. No measured shift was compared for Ga. No measured shift was compared for Pr.", "limits": "There is no silicon channel, gate metal or fixed charge, and the layer was put at the interface by hand. The potentials have no explicit long-range electrostatics. PET-MAD's energies favour large dipoles more than r²SCAN's do, so it probably exaggerates differences between layers. The slab's free faces can set its gap. The melt's height is fixed by an assumed volume for each oxide, which the added thickness mostly repeats.", "note": "This is one small glass. Its step scatters from glass to glass by 0.6 to 1.2 V, depending on the layer, so only the mean of many is a prediction. A state's shares are as our DFT code divides it among the atoms, and another division would give other shares.", "caution": "Some of these results are doubtful; see the notes after them.", "zero_of_the_shifts": "The blank only adds HfO₂ to HfO₂, which should shift nothing, yet its vacuum step lies 0.26 ± 0.05 V from that of the stack with no layer, for an unknown cause. So the zero of these shifts is unsure by about that much, and those from the blank were mostly more negative than the measured ones. This layer's mean shift is negative from the blank and positive from the stack with no layer, so the calculation doesn't show which way it moves a threshold.", "threshold_shift_of_all_cells_V": {"mean": -0.034, "standard_error": 0.068, "cells": 127, "mean_from_the_stack_with_no_layer": 0.227}, "r2SCAN": {"vacuum_step_hafnia_less_silica_eV": -2.079, "slab_gap_eV": 3.88, "highest_filled_state_shares": {"O": 0.95, "Si": 0.0, "Hf": 0.05, "Ga": 0.0, "Pr": 0.0}, "lowest_empty_state_shares": {"O": 0.5, "Si": 0.01, "Hf": 0.39, "Ga": 0.09, "Pr": 0.01}, "threshold_shift_V": 0.135, "largest_force_left_eV_per_angstrom": 0.109, "dopants": {"Ga": {"effective_coordination_number": 3.78, "oxygen_bond_angstrom": 1.826, "share_of_its_oxygens_on_Si": 0.44, "share_of_its_oxygens_on_Hf": 0.5}, "Pr": {"effective_coordination_number": 4.99, "oxygen_bond_angstrom": 2.38, "share_of_its_oxygens_on_Si": 0.36, "share_of_its_oxygens_on_Hf": 0.36}}, "Si_O_Si_bridges": 42, "oxygens_on_one_Si": 12, "O_O_bonds": 0}, "structure_from_the_learned_potentials": {"cell_angstrom": [10.5, 10.5, 29.0], "elements": "O O O O O Si Si O Si Si Si Si O O O O O O Si O O O Si O Si Si O Si Si O O O O O O Si O O O O Si O O O O Si Si Si O O O Si Si Si O O O O O O O Si O O O Si O O Si Si O O Hf Hf O Hf Hf O Hf O O O O O Hf O O O O Hf O O Hf Hf Hf Hf Hf O Hf O O Hf Hf O O O O O O O O Hf O O Hf O Hf O O O O O Hf O O Hf O O O O O Hf O O O O Hf O Hf O O O Hf O O O Ga O O O Pr Ga O Ga O O O Pr Ga Ga O O O Ga", "tags": "11100010101011010011110001001100010111001110101101010011110111000111000021212112221112111112212111112221211122222222222121111112212221112112122211111111111111111111", "positions_angstrom": [[7.334, 0.76, 9.905], [1.445, 7.78, 9.974], [10.244, 7.613, 15.318], [3.056, 2.138, 5.367], [9.836, 2.84, 7.66], [6.588, 8.017, 8.616], [0.589, 4.176, 16.297], [6.633, 6.939, 7.412], [2.887, 8.244, 9.424], [5.746, 5.693, 6.924], [4.853, 2.687, 13.079], [9.728, 3.36, 6.105], [9.263, 9.669, 10.527], [7.546, 10.006, 12.554], [7.892, 8.933, 8.462], [3.108, 7.232, 17.864], [4.562, 0.267, 6.534], [6.863, 2.815, 7.6], [6.438, 6.436, 11.402], [1.526, 2.055, 12.134], [6.086, 1.982, 12.235], [6.509, 7.337, 10.052], [1.737, 2.535, 6.2], [1.404, 1.349, 7.277], [3.181, 6.99, 6.78], [1.059, 6.168, 10.042], [0.522, 5.616, 8.609], [4.098, 9.515, 7.401], [9.104, 10.116, 12.08], [5.054, 9.283, 12.901], [2.936, 9.624, 8.552], [5.341, 8.984, 8.29], [10.031, 4.957, 6.23], [9.586, 1.168, 12.157], [1.696, 6.51, 6.379], [0.113, 2.147, 11.324], [3.836, 8.373, 10.722], [3.996, 3.63, 12.055], [3.284, 7.019, 8.414], [5.412, 4.876, 8.286], [4.149, 9.676, 11.63], [0.454, 1.66, 9.801], [2.624, 7.781, 14.89], [1.871, 3.975, 6.969], [2.667, 10.117, 12.151], [6.883, 3.196, 6.005], [3.533, 5.155, 11.854], [2.325, 0.972, 13.022], [3.531, 8.483, 6.278], [1.426, 0.428, 14.243], [0.426, 2.668, 5.245], [6.596, 8.892, 13.244], [5.512, 3.273, 8.4], [0.095, 1.511, 8.232], [10.37, 6.304, 11.1], [7.469, 5.217, 11.406], [2.369, 5.392, 10.702], [2.836, 5.676, 13.242], [6.562, 4.777, 5.875], [4.872, 0.281, 10.707], [9.992, 9.189, 13.0], [8.456, 10.227, 9.245], [9.449, 0.382, 8.134], [4.343, 6.039, 6.2], [8.344, 2.953, 5.397], [6.052, 1.401, 10.706], [5.573, 2.705, 9.876], [6.864, 7.423, 12.63], [0.892, 5.282, 7.07], [4.426, 1.811, 6.158], [4.299, 2.592, 7.581], [5.72, 2.302, 5.31], [7.349, 1.785, 23.325], [0.371, 2.725, 19.661], [2.096, 0.642, 23.745], [0.363, 7.787, 19.701], [3.848, 1.792, 23.325], [0.743, 3.794, 17.898], [9.014, 0.16, 18.406], [2.093, 5.895, 23.753], [0.346, 3.045, 21.746], [9.096, 8.335, 23.694], [5.481, 9.437, 19.966], [4.864, 9.064, 17.08], [3.966, 2.861, 19.625], [5.601, 0.641, 23.748], [7.56, 3.968, 18.0], [10.409, 9.008, 18.158], [2.15, 1.71, 19.917], [7.285, 2.8, 19.62], [9.066, 1.676, 19.815], [0.344, 5.57, 21.938], [3.844, 7.045, 23.322], [2.076, 0.258, 18.492], [9.097, 9.703, 22.216], [6.409, 7.692, 16.372], [7.304, 7.96, 19.617], [5.627, 4.047, 20.148], [8.985, 5.424, 18.385], [7.299, 6.118, 15.398], [9.094, 5.893, 23.755], [0.345, 1.788, 23.326], [5.597, 9.706, 22.22], [1.922, 9.717, 16.695], [5.596, 5.897, 23.752], [2.165, 9.355, 19.91], [5.572, 6.903, 19.682], [2.092, 4.18, 20.075], [7.348, 0.32, 21.927], [5.595, 3.084, 23.7], [9.097, 3.08, 23.708], [2.095, 9.709, 22.216], [2.093, 8.336, 23.688], [0.345, 8.296, 21.735], [7.347, 7.042, 23.325], [0.345, 0.323, 21.93], [9.096, 4.452, 22.233], [7.355, 3.043, 21.746], [5.592, 8.338, 23.694], [3.856, 1.075, 18.036], [3.847, 8.297, 21.736], [2.184, 6.763, 20.076], [2.239, 5.402, 18.424], [4.796, 6.388, 15.905], [0.343, 1.192, 18.177], [5.675, 0.129, 18.338], [1.943, 5.107, 16.111], [7.351, 8.292, 21.738], [3.845, 5.57, 21.939], [3.852, 4.127, 18.034], [3.849, 0.323, 21.932], [5.596, 4.458, 22.23], [2.098, 3.083, 23.7], [8.915, 9.49, 20.088], [9.226, 4.194, 20.013], [7.507, 6.724, 17.878], [0.344, 7.044, 23.322], [0.375, 6.299, 18.308], [3.896, 7.848, 19.704], [9.095, 0.636, 23.746], [0.472, 2.936, 15.31], [7.348, 5.569, 21.938], [2.093, 4.456, 22.229], [3.848, 3.045, 21.743], [7.298, 9.22, 17.939], [3.756, 1.543, 13.505], [3.248, 8.454, 16.44], [5.605, 1.601, 19.781], [5.347, 3.423, 14.419], [7.31, 1.278, 17.98], [5.852, 4.309, 16.4], [0.188, 1.196, 15.238], [9.671, 4.99, 16.351], [9.204, 5.08, 11.872], [9.023, 6.875, 19.915], [9.629, 0.061, 16.128], [6.797, 8.845, 14.845], [0.899, 7.56, 13.076], [9.056, 6.204, 15.038], [3.196, 6.042, 14.991], [4.892, 5.973, 11.552], [9.974, 3.582, 11.283], [9.806, 5.682, 13.507], [0.187, 8.998, 16.327]]}, "structure_after_r2SCAN": {"cell_angstrom": [10.5, 10.5, 29.0], "elements": "O O O O O Si Si O Si Si Si Si O O O O O O Si O O O Si O Si Si O Si Si O O O O O O Si O O O O Si O O O O Si Si Si O O O Si Si Si O O O O O O O Si O O O Si O O Si Si O O Hf Hf O Hf Hf O Hf O O O O O Hf O O O O Hf O O Hf Hf Hf Hf Hf O Hf O O Hf Hf O O O O O O O O Hf O O Hf O Hf O O O O O Hf O O Hf O O O O O Hf O O O O Hf O Hf O O O Hf O O O Ga O O O Pr Ga O Ga O O O Pr Ga Ga O O O Ga", "tags": "11100010101011010011110001001100010111001110101101010011110111000111000021212112221112111112212111112221211122222222222121111112212221112112122211111111111111111111", "positions_angstrom": [[7.346, 0.75, 9.908], [1.448, 7.772, 9.984], [10.081, 7.515, 15.258], [3.056, 2.138, 5.367], [9.836, 2.84, 7.66], [6.588, 8.017, 8.616], [0.438, 4.088, 16.231], [6.633, 6.939, 7.412], [2.886, 8.244, 9.422], [5.746, 5.693, 6.924], [4.856, 2.676, 13.042], [9.728, 3.36, 6.105], [9.273, 9.652, 10.526], [7.574, 9.978, 12.556], [7.892, 8.933, 8.462], [2.957, 7.131, 17.81], [4.562, 0.267, 6.534], [6.863, 2.815, 7.6], [6.434, 6.42, 11.388], [1.527, 2.012, 12.148], [6.111, 1.986, 12.225], [6.49, 7.339, 10.053], [1.737, 2.535, 6.2], [1.404, 1.349, 7.277], [3.181, 6.99, 6.78], [1.077, 6.161, 10.031], [0.522, 5.616, 8.609], [4.098, 9.515, 7.401], [9.131, 10.117, 12.076], [5.073, 9.233, 12.875], [2.936, 9.624, 8.552], [5.341, 8.984, 8.29], [10.031, 4.957, 6.23], [9.563, 1.186, 12.126], [1.696, 6.51, 6.379], [0.135, 2.124, 11.311], [3.853, 8.362, 10.702], [3.992, 3.61, 12.015], [3.284, 7.019, 8.414], [5.412, 4.876, 8.286], [4.158, 9.657, 11.619], [0.481, 1.632, 9.795], [2.451, 7.686, 14.851], [1.871, 3.975, 6.969], [2.685, 10.096, 12.152], [6.883, 3.196, 6.005], [3.527, 5.136, 11.823], [2.349, 0.941, 13.029], [3.531, 8.483, 6.278], [1.509, 0.442, 14.307], [0.426, 2.668, 5.245], [6.616, 8.861, 13.22], [5.512, 3.273, 8.4], [0.095, 1.511, 8.232], [10.39, 6.266, 11.104], [7.449, 5.185, 11.327], [2.398, 5.377, 10.647], [2.758, 5.633, 13.183], [6.562, 4.777, 5.875], [4.884, 0.276, 10.717], [10.064, 9.258, 13.015], [8.465, 10.219, 9.246], [9.449, 0.382, 8.134], [4.343, 6.039, 6.2], [8.344, 2.953, 5.397], [6.063, 1.394, 10.699], [5.579, 2.697, 9.872], [6.922, 7.392, 12.612], [0.892, 5.282, 7.07], [4.426, 1.811, 6.158], [4.299, 2.592, 7.581], [5.72, 2.302, 5.31], [7.198, 1.675, 23.257], [0.232, 2.622, 19.591], [1.945, 0.532, 23.676], [0.238, 7.672, 19.633], [3.697, 1.682, 23.257], [0.62, 3.688, 17.825], [8.872, 0.062, 18.327], [1.942, 5.785, 23.684], [0.195, 2.935, 21.678], [8.945, 8.225, 23.626], [5.332, 9.345, 19.898], [4.712, 8.99, 17.019], [3.829, 2.758, 19.556], [5.45, 0.531, 23.68], [7.42, 3.88, 17.941], [10.197, 8.859, 18.092], [2.006, 1.602, 19.88], [7.152, 2.697, 19.545], [8.93, 1.575, 19.738], [0.192, 5.46, 21.87], [3.693, 6.935, 23.254], [1.953, 0.175, 18.441], [8.946, 9.593, 22.148], [6.296, 7.661, 16.322], [7.171, 7.867, 19.555], [5.48, 3.94, 20.079], [8.834, 5.337, 18.334], [7.139, 6.063, 15.349], [8.943, 5.783, 23.687], [0.194, 1.678, 23.257], [5.446, 9.596, 22.152], [1.764, 9.585, 16.691], [5.445, 5.787, 23.684], [2.0, 9.246, 19.84], [5.435, 6.81, 19.638], [1.95, 4.072, 20.006], [7.198, 0.21, 21.859], [5.444, 2.974, 23.632], [8.946, 2.97, 23.64], [1.944, 9.599, 22.148], [1.942, 8.226, 23.62], [0.194, 8.186, 21.667], [7.196, 6.932, 23.256], [0.194, 0.213, 21.862], [8.945, 4.342, 22.165], [7.204, 2.933, 21.678], [5.441, 8.228, 23.626], [3.716, 1.004, 17.987], [3.696, 8.187, 21.668], [2.066, 6.645, 20.023], [2.105, 5.294, 18.36], [4.646, 6.368, 15.861], [0.217, 1.083, 18.125], [5.532, 0.042, 18.274], [1.795, 5.013, 16.034], [7.2, 8.182, 21.67], [3.694, 5.46, 21.871], [3.727, 4.03, 17.962], [3.698, 0.213, 21.864], [5.445, 4.348, 22.162], [1.947, 2.973, 23.632], [8.735, 9.412, 20.021], [9.08, 4.091, 19.952], [7.363, 6.637, 17.822], [0.193, 6.934, 23.254], [0.241, 6.178, 18.27], [3.76, 7.748, 19.639], [8.944, 0.526, 23.678], [0.263, 2.852, 15.254], [7.197, 5.459, 21.87], [1.942, 4.346, 22.161], [3.697, 2.935, 21.675], [7.145, 9.127, 17.862], [3.789, 1.517, 13.478], [3.104, 8.351, 16.39], [5.47, 1.499, 19.722], [5.319, 3.43, 14.376], [7.168, 1.184, 17.919], [5.716, 4.32, 16.374], [0.12, 1.088, 15.181], [9.525, 4.916, 16.306], [9.178, 5.028, 11.792], [8.882, 6.779, 19.863], [9.535, -0.029, 16.066], [6.776, 8.808, 14.829], [0.767, 7.426, 13.096], [8.891, 6.113, 14.984], [3.07, 5.963, 14.941], [4.891, 5.973, 11.601], [10.032, 3.574, 11.239], [9.684, 5.606, 13.468], [0.044, 8.889, 16.276]]}, "notes_on_the_results": {"known_limit": "Where our DFT code holds a lanthanide's 4f shell in the core, it uses pslibrary's PAW files with an added f projector. That projector was set by agreement with VASP, so a repeat in VASP isn't wholly independent. "}, "run_times": ["melt and quench of 2 cells with the learned potential PET-MAD, 64 runs (164 atoms): 2,189 to 5,315 s each on 4 vCPUs (AMD EPYC, Intel Xeon).", "r²SCAN relaxation in our DFT code, 127 runs (164 atoms): 112 to 1,288 s each on 16 vCPUs (AMD EPYC, Intel Xeon).", "HSE06 single point in our DFT code, 4 runs (164 atoms): 423 to 804 s each on 16 vCPUs (AMD EPYC, Intel Xeon).", "r²SCAN relaxation in our DFT code (164 atoms): 599 s on 16 vCPUs (AMD EPYC)."]}